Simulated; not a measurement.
{"formula": "Ba4ZnNb3O12", "space_group": "Im-3m", "property": "band gap", "method": {"name": "HSE06, without phonons or spin–orbit coupling", "program": "dft", "known_error": "In our tests HSE06 and r²SCAN disagreed on which magnets are half-metals, as on Co₂MnSi and Co₂FeSi, and we have no test of one spin's gap against measurement."}, "notes": ["HSE06 exaggerates a metal's splitting of the spins, and can make a half-metal of one that really has no such gap, or no moments.", "The calculation keeps the crystal's symmetry, so it could miss a gap that needs orbitals or charges to order, or atoms to pair.", "Spin–orbit coupling, which is left out, can open a gap in a partly filled 4d or 5d shell.", "An atomic sphere holds only a third to three quarters of a 4d or 5d ion's spin.", "The remaining notes are on the crystal's structure and ground state.", "Without a U, r²SCAN can turn an insulating oxide or halide with moments into a metal.", "r²SCAN can give a metal moments that are too large, or that the real one lacks, and can choose the wrong order."], "caution": "The crystal's structure or ground state is in some doubt; see the notes after the results.", "structure": {"cell": {"a": 8.199}, "sites": [["Ba", "8c", 0.25, 0.25, 0.25], ["Zn", "2a", 0, 0, 0], ["Nb", "6b", 0, 0.5, 0.5], ["O", "12d", 0.25, 0, 0.5], ["O", "12e", 0.2614, 0, 0]], "relaxed_in": "r²SCAN", "starting_structure": "a calculated one from the Alexandria database"}, "values": {"band_gap_eV": 0.0, "gap_of_one_spin_eV": 3.94}, "ground_state": {"method": "r²SCAN", "program": "dft", "energy_above_hull_meV_per_atom": 43, "band_gap_eV": 0.0, "magnetic_order": "ferromagnetic"}, "notes_on_the_results": {"notes": ["It is a half-metal in HSE06: the minority spin has a gap of 3.94 eV, with the Fermi level about 3.8 eV above the gap's lower edge.", "In r²SCAN it isn't a half-metal.", "The remaining notes are on the crystal's structure and ground state.", "The ground state's Fermi level lies about 0.4 eV above a gap of about 2.4 eV, with 1 electron between them for every 20 atoms. A functional without exact exchange, or a high symmetry, can spread out a carrier that the real crystal traps."]}, "run_times": {"this_property": ["HSE06 single point (20 atoms, 4×4×4 k-mesh, spin-polarised): 56 s on 16 vCPUs (AMD EPYC).", "HSE06 single point (20 atoms, 4×4×4 k-mesh, spin-polarised): 59 s on 32 vCPUs (AMD EPYC).", "PBEsol+U single point (20 atoms, 2×2×2 k-mesh, spin-polarised): 8 s on 4 vCPUs (AMD EPYC).", "PBEsol+U search for the lowest filling of the orbitals (20 atoms, 2×2×2 k-mesh, spin-polarised, light settings): 2.3 min on 4 vCPUs (AMD EPYC).", "PBEsol+U single point (20 atoms, 2×2×2 k-mesh, spin-polarised): 8 s on 4 vCPUs (AMD EPYC).", "Together these used 57 vCPU-minutes."]}}